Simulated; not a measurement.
{"formula": "BaSrAgZn", "space_group": "Amm2", "property": "Bader charges", "method": {"name": "r²SCAN, with Bader's analysis of the density", "program": "our DFT code", "known_error": "In our tests on over 100 crystals, our DFT code's and VASP's mean charges of an element differed by 0.01 e in the median, and by about 0.3 e at most, in perchlorates, where our DFT code's match a calculation with all the electrons."}, "notes": ["A Bader charge is not an oxidation state: in a salt it's usually smaller, and in an alloy it also counts how the atoms share the space.", "Our own script averages the atoms' charges, and gives any maximum of the density on a bond between two like atoms of a non-metal or metalloid to those atoms.", "Electrons between the atoms, as in an electride, count as an atom's unless the density has a maximum there."], "structure": {"cell": {"a": 4.699, "b": 4.708, "c": 12.332}, "sites": [["Ba", "2a", 0, 0, 0], ["Sr", "2b", 0.5, 0, 0.2819], ["Ag", "2a", 0, 0, 0.7054], ["Zn", "2b", 0.5, 0, 0.5908]], "relaxed_in": "r²SCAN", "starting_structure": "a calculated one from the Alexandria database"}, "values": {"mean_charges_e": {"Ba": 1.04, "Sr": 1.23, "Ag": -1.33, "Zn": -0.94}, "mean_basin_volumes_Å3": {"Ba": 34.3, "Sr": 25.8, "Ag": 40.9, "Zn": 35.4}}, "ground_state": {"method": "r²SCAN", "program": "our DFT code", "energy_above_hull_meV_per_atom": 22, "magnetic_order": "none"}, "run_times": {"this_property": ["Our DFT code, r²SCAN single point with Bader charges (4 atoms, 1,512 k-points, spin-polarised): 2.1 min on 16 vCPUs (AMD EPYC)."]}}